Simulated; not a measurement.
{"formula": "Hf3C2", "space_group": "R-3m", "property": "Bader charges", "method": {"name": "r²SCAN, with Bader's analysis of the density", "program": "our DFT code", "known_error": "In our tests on over 100 crystals, our DFT code's and VASP's mean charges of an element differed by 0.01 e in the median, and by about 0.3 e at most, in perchlorates, where our DFT code's match a calculation with all the electrons."}, "notes": ["Sites are numbered by element in the order of the structure's list, and are given only where an element's atoms differ by 0.05 e or more.", "A Bader charge is not an oxidation state: in a salt it's usually smaller, and in an alloy it also counts how the atoms share the space.", "Our own script averages the atoms' charges, and gives any maximum of the density on a bond between two like atoms of a non-metal or metalloid to those atoms.", "Electrons between the atoms, as in an electride, count as an atom's unless the density has a maximum there.", "The values leave out spin–orbit coupling."], "structure": {"cell": {"a": 3.287, "c": 23.88}, "sites": [["Hf", "3a", 0, 0, 0], ["Hf", "6c", 0, 0, 0.2256], ["C", "6c", 0, 0, 0.3911]], "relaxed_in": "r²SCAN", "starting_structure": "a calculated one from the Alexandria database"}, "values": {"mean_charges_e": {"Hf": 1.45, "C": -2.18}, "charges_of_unlike_sites_e": {"Hf1": 1.99, "Hf2": 1.19}, "mean_basin_volumes_Å3": {"Hf": 15.5, "C": 14.0}}, "ground_state": {"method": "r²SCAN", "program": "our DFT code", "energy_above_hull_meV_per_atom": 32, "magnetic_order": "none"}, "notes_on_the_results": {"notes": ["The remaining notes are on the crystal's structure and ground state.", "The crystal lies 32 meV per atom above another structure of this formula, one from Alexandria in space group Fddd."]}, "run_times": {"this_property": ["Our DFT code, r²SCAN single point with Bader charges (5 atoms, 1,350 k-points): 19 s on 4 vCPUs (AMD EPYC)."]}}